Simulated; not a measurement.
{"formula": "Li2Sc(HPO4)(PO4)", "space_group": "P2_1", "property": "spin–orbit splittings at the band edges", "method": {"name": "r²SCAN with spin–orbit coupling", "program": "dft", "known_error": "In our tests on 11 semiconductors with no atom heavier than tellurium, r²SCAN's split-off energies were typically 5% under the measured ones (in Carrier and Wei, arXiv:cond-mat/0403409), while its gaps are usually too narrow, and its spin splittings have had only one test against measurement (Sakano et al., arXiv:1205.3005)."}, "notes": ["The bands, and so the gap, were made self-consistent with spin–orbit coupling, with no atom moved.", "Coordinates of k are in the reciprocal axes of the conventional cell.", "The remaining notes are on the crystal's structure and ground state.", "The gap in r²SCAN is typically 20 to 30% too narrow, by our tests."], "values": {"r²SCAN_gap_without_the_coupling_eV": 5.45, "r²SCAN_gap_with_the_coupling_eV": 5.45, "valence_top_at": "zone-boundary point k = (0, 0.5, 0)", "conduction_bottom_at": "zone-boundary point k = (0.5, 0, −0.5)", "valence_spin_splitting_meV": 0, "conduction_spin_splitting_meV": 0, "conduction_spin_splitting_coefficient_α_eV_Å": "under 0.05"}, "structure": {"cell": {"a": 4.855, "b": 8.186, "c": 7.674, "beta": 104.04}, "sites": [["Li", "2a", 0.1281, 0, 0.0918], ["Li", "2a", 0.3549, 0.7334, 0.4133], ["Sc", "2a", 0.2468, 0.3673, 0.2539], ["H", "2a", 0.2802, 0.3485, 0.762], ["P", "2a", 0.1145, 0.0173, 0.4758], ["P", "2a", 0.3894, 0.7108, 0.0182], ["O", "2a", 0.0021, 0.4262, 0.7013], ["O", "2a", 0.1102, 0.5434, 0.4158], ["O", "2a", 0.1531, 0.8245, 0.9187], ["O", "2a", 0.2369, 0.1826, 0.4352], ["O", "2a", 0.2639, 0.5497, 0.0632], ["O", "2a", 0.3555, 0.9113, 0.5887], ["O", "2a", 0.3843, 0.1875, 0.0867], ["O", "2a", 0.4816, 0.2961, 0.7953]], "relaxed_in": "r²SCAN", "starting_structure": "a calculated one from the Materials Project"}, "ground_state": {"method": "r²SCAN", "program": "dft", "energy_above_hull_meV_per_atom": 0, "magnetic_order": "none"}, "notes_on_the_results": {"notes": ["Without the coupling, neither edge is a threefold level that lies clear of the other bands, so no split-off energy is given.", "Spins at the valence edge: the band's two branches lie within 1 meV of each other. At the zone-boundary point k = (0, 0.5, 0) the level is fourfold, or nearly, so no one linear coefficient describes it.", "Spins at the conduction edge: the band's two branches lie within 1 meV of each other. Near the zone-boundary point k = (0.5, 0, −0.5) they have no splitting that is linear in k, or one with a coefficient under 0.05 eV Å. The fit gives about 0.005, which is too small to be resolved here."]}, "run_times": {"this_property": ["r²SCAN+SOC single point with band energies (28 atoms, 45 k-points, with a search for the band edges over many further k-points): 63 s on 16 vCPUs (AMD EPYC)."]}}